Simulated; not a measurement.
{"formula": "LaZn2Sn2", "space_group": "Cmcm", "property": "orbital make-up of the electronic states", "method": {"name": "r²SCAN, with Löwdin's projections of the states", "program": "our DFT code", "known_error": "In our tests on 61 crystals, our DFT code and VASP agreed within 0.05 eV on a centre and 1 point on a share nine times in ten, but another choice of orbitals often changes a share by 10 to 60% of itself, and typically moves a centre by 0.1 eV, or by 0.3 for an early metal's d and 0.7 for a metal's p."}, "notes": ["Our DFT code projects the states on free atoms' orbitals, made orthogonal by Löwdin's method, and our own script averages over energy, so counts and shares are approximate.", "A shell's centre is the mean energy of the middle 80% of its filled states, over all its element's atoms, and its marks are the means around their 10% and 90% points. Its count includes its share of the bonds, so a formally empty shell has one too.", "In our tests against measurement (in arXiv:1505.05245 and arXiv:2007.11150), r²SCAN put the d states of Zn and Cd 1.6 to 3.2 eV too high.", "Energies are from the Fermi level, and states are counted down to −12 eV, or −17 for La 5d, Zn 3d, Sn 5s and Sn 5p. A shell may have gaps between its marks, so its centre is a mean and needn't be a level. Weight in a distant band can pull a mark far out, and the centre too.", "Densities of states are of both spins, and are converged to about 5%, except beside narrow peaks and in dips. Those at the Fermi level are averaged over about 0.1 eV, so beside a steep edge they take in its tail.", "The rest of the states lies in shells that aren't named, such as most elements' outer s, or in no orbital, as between the atoms. Most metals' empty p shells aren't projected on, so their neighbours' counts and shares take in part of that weight.", "The d shell of La is wide enough to take in part of the neighbours' states, so its weight in the filled states and at the Fermi level can be too high.", "The f shell of La is empty in the free atom, so its count is mixed in from other states, and its weight in the filled states and at the Fermi level depends much on the projection.", "These states are calculated without spin–orbit coupling, which would split Sn 5p."], "caution": "The crystal's structure or ground state is in some doubt; see the notes after the results.", "values": {"filled_shells": {"La 5d": {"electrons_per_atom": 2.5, "centre_eV": -2.14, "lower_mark_eV": -6.8, "upper_mark_eV": -0.3}, "La 4f": {"electrons_per_atom": 0.2, "centre_eV": -1.4, "lower_mark_eV": -4.8, "upper_mark_eV": -0.2}, "Zn 3d": {"electrons_per_atom": 10.0, "centre_eV": -7.82, "lower_mark_eV": -8.3, "upper_mark_eV": -7.4}, "Sn 5s": {"electrons_per_atom": 1.5, "centre_eV": -7.06, "lower_mark_eV": -9.1, "upper_mark_eV": -3.7}, "Sn 5p": {"electrons_per_atom": 2.8, "centre_eV": -2.27, "lower_mark_eV": -6.2, "upper_mark_eV": -0.5}}, "states_at_the_fermi_level_per_eV_per_atom": 0.3, "mean_states_per_eV_per_atom_in_ranges_from_the_fermi_level": {"−1.5 to 0 eV": 0.53, "−0.3 to 0 eV": 0.42, "0 to 0.3 eV": 0.29, "0 to 1.5 eV": 0.41}, "shares_at_the_fermi_level_percent": {"Sn 5p": 41, "La 5d": 30, "La 4f": 5, "Sn 5s": 3, "Zn 3d": 1, "the rest": 21}, "states_at_the_fermi_level_per_eV_per_atom_of_its_element": {"La 5d": 0.45, "La 4f": 0.073, "Zn 3d": 0.006, "Sn 5s": 0.024, "Sn 5p": 0.31}}, "structure": {"cell": {"a": 4.438, "b": 23.634, "c": 4.478}, "sites": [["La", "4c", 0, 0.1394, 0.25], ["Zn", "4c", 0, 0.533, 0.25], ["Zn", "4c", 0, 0.9718, 0.25], ["Sn", "4c", 0, 0.3964, 0.25], ["Sn", "4c", 0, 0.7504, 0.25]], "relaxed_in": "r²SCAN", "starting_structure": "a guess, made by putting other elements into a known structure and scaling its cell"}, "ground_state": {"method": "r²SCAN", "program": "our DFT code", "energy_above_hull_meV_per_atom": 76, "magnetic_order": "none"}, "notes_on_the_results": {"notes": ["Within 1.5 eV of the Fermi level the density of states, per eV and atom and averaged over about 0.1 eV, is highest (0.70) at the upper end of that range. Within 1.5 eV of the Fermi level it is lowest (0.27) at +0.40 eV.", "The remaining notes are on the crystal's structure and ground state.", "The crystal's relaxation moved far from the starting structure."]}, "run_times": {"this_property": ["Our DFT code, r²SCAN single point with density of states (10 atoms, 8×8×8 k-mesh, 15×15×15 k-mesh for the density of states): 90 s on 16 vCPUs (Intel Xeon)."]}}